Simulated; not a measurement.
{"series": "AlN with 8 X on cation sites and 8 Zr on cation sites, in a cell of 48 formula units, as a film at -2% strain", "what_changes": "the element X", "about": "These values are gathered from the members' own records, and the series may have further members that aren't given here. A pair of members is compared in the methods that have both. The methods disagree on it if two put it in opposite orders, each by more than any stated margin, and it's otherwise too close to tell if one is within that margin. Signs are counted likewise. A percentage is null where the mean size is within the margin. Agreement between methods doesn't show that they're right.", "quantities": [{"quantity": "the wurtzite phase's gap, in eV", "methods_and_checks": ["DFT, from structures that the learned potential PET-MAD proposed. Each semilocal functional has its own relaxations, and any other method is a single point on those of r²SCAN+rVV10. A film is a bulk cell, strained from its own composition's stress-free wurtzite phase. The gap counts a defect's level. The nearest checks against measurements follow. The HSE06 gap, against AlScN, AlBN, AlYN and ZnMgO films: 12% off on 13 values (mark 10%); the changes are 39% off; 7 of 8 go the right way. This missed our marks."], "members": [{"member": "Mg", "r²SCAN+rVV10": 2.44, "r²SCAN": 2.45, "PBEsol": 2.06, "LDA": 2.05, "HSE06": 3.22}, {"member": "Ca", "r²SCAN+rVV10": 1.95, "r²SCAN": 1.96, "PBEsol": 1.62, "LDA": 1.58, "HSE06": 2.7}, {"member": "Zn", "r²SCAN+rVV10": 2.1, "r²SCAN": 2.13, "PBEsol": 1.77, "LDA": 1.73, "HSE06": 2.88}], "agreement": {"margin": 0.03, "all methods": {"on_each_member's_sign": {"agree": 3, "disagree": 0}, "on_each_pair's_order": {"agree": 3, "disagree": 0}}, "r²SCAN against r²SCAN+rVV10": {"on_each_member's_sign": {"agree": 3, "disagree": 0}, "on_each_pair's_order": {"agree": 3, "disagree": 0}, "mean_difference": 0.0167, "mean_absolute_difference_as_percent_of_the_mean_size": 0.8, "mean_absolute_difference_in_changes_between_members_as_percent_of_their_mean_size": 4.1}, "PBEsol against r²SCAN+rVV10": {"on_each_member's_sign": {"agree": 3, "disagree": 0}, "on_each_pair's_order": {"agree": 3, "disagree": 0}, "mean_difference": -0.347, "mean_absolute_difference_as_percent_of_the_mean_size": 16.0, "mean_absolute_difference_in_changes_between_members_as_percent_of_their_mean_size": 10.2}, "LDA against r²SCAN+rVV10": {"on_each_member's_sign": {"agree": 3, "disagree": 0}, "on_each_pair's_order": {"agree": 3, "disagree": 0}, "mean_difference": -0.377, "mean_absolute_difference_as_percent_of_the_mean_size": 17.4, "mean_absolute_difference_in_changes_between_members_as_percent_of_their_mean_size": 4.1}, "HSE06 against r²SCAN+rVV10": {"on_each_member's_sign": {"agree": 3, "disagree": 0}, "on_each_pair's_order": {"agree": 3, "disagree": 0}, "mean_difference": 0.77, "mean_absolute_difference_as_percent_of_the_mean_size": 35.6, "mean_absolute_difference_in_changes_between_members_as_percent_of_their_mean_size": 6.1}}}, {"quantity": "the barrier to uniform reversal by the layered hexagonal structure, in meV per formula unit", "methods_and_checks": ["DFT, from structures that the learned potential PET-MAD proposed. Each semilocal functional has its own relaxations, and any other method is a single point on those of r²SCAN+rVV10. A film is a bulk cell, strained from its own composition's stress-free wurtzite phase. A barrier is its top over the starting state, so it leaves out the larger climb from any lower structure on the way. Barriers have no measured values. The nearest checks against measurements follow, for r²SCAN+rVV10. The steepest slope of a uniform reversal's energy against its polarisation, in stress-free cells, against alloy films' coercive fields: 4.0 times as large on 9 values (mark 50%). This missed our marks. In clamped AlScN it's 6 times. Films switch by nuclei and moving walls. That slope's relative changes, against those of coercive fields: the changes are 39% off; 12 of 14 go the right way. This met our marks."], "members": [{"member": "Mg", "r²SCAN+rVV10": 396.4, "r²SCAN": 400.9, "PBEsol": 357.4, "LDA": 362.2, "HSE06": 387.7}, {"member": "Ca", "r²SCAN+rVV10": 425.6, "r²SCAN": 429.5, "PBEsol": 383.9, "LDA": 386.2, "HSE06": 421.7}, {"member": "Zn", "r²SCAN+rVV10": 445.3, "r²SCAN": 445.3, "PBEsol": 408.4, "LDA": 420.7, "HSE06": 441.6}], "agreement": {"margin": 2.0, "all methods": {"on_each_member's_sign": {"agree": 3, "disagree": 0}, "on_each_pair's_order": {"agree": 3, "disagree": 0}}, "r²SCAN against r²SCAN+rVV10": {"on_each_member's_sign": {"agree": 3, "disagree": 0}, "on_each_pair's_order": {"agree": 3, "disagree": 0}, "mean_difference": 2.8, "mean_absolute_difference_as_percent_of_the_mean_size": 0.7, "mean_absolute_difference_in_changes_between_members_as_percent_of_their_mean_size": 9.2}, "PBEsol against r²SCAN+rVV10": {"on_each_member's_sign": {"agree": 3, "disagree": 0}, "on_each_pair's_order": {"agree": 3, "disagree": 0}, "mean_difference": -39.2, "mean_absolute_difference_as_percent_of_the_mean_size": 9.3, "mean_absolute_difference_in_changes_between_members_as_percent_of_their_mean_size": 9.8}, "LDA against r²SCAN+rVV10": {"on_each_member's_sign": {"agree": 3, "disagree": 0}, "on_each_pair's_order": {"agree": 3, "disagree": 0}, "mean_difference": -32.7, "mean_absolute_difference_as_percent_of_the_mean_size": 7.7, "mean_absolute_difference_in_changes_between_members_as_percent_of_their_mean_size": 30.3}, "HSE06 against r²SCAN+rVV10": {"on_each_member's_sign": {"agree": 3, "disagree": 0}, "on_each_pair's_order": {"agree": 3, "disagree": 0}, "mean_difference": -5.43, "mean_absolute_difference_as_percent_of_the_mean_size": 1.3, "mean_absolute_difference_in_changes_between_members_as_percent_of_their_mean_size": 10.2}}}, {"quantity": "the barrier on the lowest free path found, in meV per formula unit", "methods_and_checks": ["DFT, from structures that the learned potential PET-MAD proposed. Each semilocal functional has its own relaxations, and any other method is a single point on those of r²SCAN+rVV10. A film is a bulk cell, strained from its own composition's stress-free wurtzite phase. A barrier is its top over the starting state, so it leaves out the larger climb from any lower structure on the way. On a free path the rows of atoms needn't reverse in step, so its barrier depends on the cell's size. The main method is r²SCAN+rVV10. The other methods have only the saddle that is highest in the main one. Barriers have no measured values. The nearest checks against measurements follow, for r²SCAN+rVV10. The steepest slope of a uniform reversal's energy against its polarisation, in stress-free cells, against alloy films' coercive fields: 4.0 times as large on 9 values (mark 50%). This missed our marks. In clamped AlScN it's 6 times. Films switch by nuclei and moving walls. That slope's relative changes, against those of coercive fields: the changes are 39% off; 12 of 14 go the right way. This met our marks."], "members": [{"member": "Mg", "r²SCAN+rVV10": 70.9, "r²SCAN": 66.4, "PBEsol": 69.0, "LDA": 72.9, "HSE06": 65.9}, {"member": "Ca", "r²SCAN+rVV10": 37.6, "r²SCAN": 36.8, "PBEsol": 35.8, "LDA": 36.9, "HSE06": 34.4}, {"member": "Zn", "r²SCAN+rVV10": 69.5, "r²SCAN": 65.9, "PBEsol": 68.7, "LDA": 71.7, "HSE06": 65.7}], "agreement": {"margin": 2.0, "all methods": {"on_each_member's_sign": {"agree": 3, "disagree": 0}, "on_each_pair's_order": {"agree": 2, "disagree": 0, "too_close_to_tell": 1}}, "r²SCAN against r²SCAN+rVV10": {"on_each_member's_sign": {"agree": 3, "disagree": 0}, "on_each_pair's_order": {"agree": 2, "disagree": 0, "too_close_to_tell": 1}, "mean_difference": -2.97, "mean_absolute_difference_as_percent_of_the_mean_size": 5.0, "mean_absolute_difference_in_changes_between_members_as_percent_of_their_mean_size": 11.1}, "PBEsol against r²SCAN+rVV10": {"on_each_member's_sign": {"agree": 3, "disagree": 0}, "on_each_pair's_order": {"agree": 2, "disagree": 0, "too_close_to_tell": 1}, "mean_difference": -1.5, "mean_absolute_difference_as_percent_of_the_mean_size": 2.5, "mean_absolute_difference_in_changes_between_members_as_percent_of_their_mean_size": 3.3}, "LDA against r²SCAN+rVV10": {"on_each_member's_sign": {"agree": 3, "disagree": 0}, "on_each_pair's_order": {"agree": 2, "disagree": 0, "too_close_to_tell": 1}, "mean_difference": 1.17, "mean_absolute_difference_as_percent_of_the_mean_size": 2.8, "mean_absolute_difference_in_changes_between_members_as_percent_of_their_mean_size": 8.7}, "HSE06 against r²SCAN+rVV10": {"on_each_member's_sign": {"agree": 3, "disagree": 0}, "on_each_pair's_order": {"agree": 2, "disagree": 0, "too_close_to_tell": 1}, "mean_difference": -4.0, "mean_absolute_difference_as_percent_of_the_mean_size": 6.7, "mean_absolute_difference_in_changes_between_members_as_percent_of_their_mean_size": 5.4}}}, {"quantity": "the polarisation that reverses by the layered hexagonal structure, in μC/cm²", "methods_and_checks": ["DFT, from structures that the learned potential PET-MAD proposed. Each semilocal functional has its own relaxations, and any other method is a single point on those of r²SCAN+rVV10. A film is a bulk cell, strained from its own composition's stress-free wurtzite phase. The nearest checks against measurements follow, for r²SCAN+rVV10. The polarisation, against the remanent one of AlScN, AlBN, AlYN, AlGdN, GaScN and ZnMgO films: 7% off on 15 values (mark 10%); the changes are 37% off; 6 of 6 go the right way. This met our marks."], "members": [{"member": "Mg", "r²SCAN+rVV10": 126.9, "r²SCAN": 126.8, "PBEsol": 126.0, "LDA": 127.5}, {"member": "Ca", "r²SCAN+rVV10": 122.6, "r²SCAN": 122.4, "PBEsol": 121.9, "LDA": 123.3}, {"member": "Zn", "r²SCAN+rVV10": 130.3, "r²SCAN": 130.0, "PBEsol": 129.6, "LDA": 131.5}], "agreement": {"margin": 0.3, "all methods": {"on_each_member's_sign": {"agree": 3, "disagree": 0}, "on_each_pair's_order": {"agree": 3, "disagree": 0}}, "r²SCAN against r²SCAN+rVV10": {"on_each_member's_sign": {"agree": 3, "disagree": 0}, "on_each_pair's_order": {"agree": 3, "disagree": 0}, "mean_difference": -0.2, "mean_absolute_difference_as_percent_of_the_mean_size": 0.2, "mean_absolute_difference_in_changes_between_members_as_percent_of_their_mean_size": 2.6}, "PBEsol against r²SCAN+rVV10": {"on_each_member's_sign": {"agree": 3, "disagree": 0}, "on_each_pair's_order": {"agree": 3, "disagree": 0}, "mean_difference": -0.767, "mean_absolute_difference_as_percent_of_the_mean_size": 0.6, "mean_absolute_difference_in_changes_between_members_as_percent_of_their_mean_size": 2.6}, "LDA against r²SCAN+rVV10": {"on_each_member's_sign": {"agree": 3, "disagree": 0}, "on_each_pair's_order": {"agree": 3, "disagree": 0}, "mean_difference": 0.833, "mean_absolute_difference_as_percent_of_the_mean_size": 0.7, "mean_absolute_difference_in_changes_between_members_as_percent_of_their_mean_size": 7.8}}}]}